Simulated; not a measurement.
{"formula": "FrK2Ag3As2", "space_group": "R-3m", "property": "electric field gradients and quadrupole couplings", "method": {"name": "r²SCAN+rVV10", "program": "dft", "known_error": "In our tests on 74 crystals, 83 quadrupole couplings of various elements lay typically 10% from the measured ones, and within 25% four times in five, though small ones can be far off."}, "notes": ["The gradients are for atoms at rest. Vzz is the tensor's principal value of largest size. A coupling is the size of eQVzz/h, for the isotope's tabulated quadrupole moment Q (Stone, IAEA, INDC(NDS)-0833, 2021).", "We haven't compared a gradient at Fr with measurement, so the known error doesn't cover it.", "The values leave out spin–orbit coupling.", "The remaining notes are on the crystal's structure and ground state.", "Nearly all the compounds of Fr from which the hull is built are copies of like elements' compounds, so a missing competing phase is likelier than usual.", "The gap in r²SCAN+rVV10 is typically 20 to 30% too narrow, by our tests."], "structure": {"cell": {"a": 6.038, "c": 21.746}, "sites": [["Fr", "3a", 0, 0, 0], ["K", "6c", 0, 0, 0.4097], ["Ag", "9d", 0.5, 0, 0.5], ["As", "6c", 0, 0, 0.2521]], "relaxed_in": "r²SCAN+rVV10", "starting_structure": "a guess, made by putting other elements into another crystal's structure, with its cell estimated from like compounds, by learned potentials and a fit to DFT's volumes"}, "values": {"sites": {"Fr": {"Vzz_1e21_V_per_m2": -8.11, "asymmetry": 0.0}, "K": {"Vzz_1e21_V_per_m2": 0.83, "asymmetry": 0.0, "isotope": "39K", "quadrupole_coupling_size_MHz": 1.22, "highest_NQR_line_MHz": 0.608}, "Ag": {"Vzz_1e21_V_per_m2": -19.1, "asymmetry": 0.05}, "As": {"Vzz_1e21_V_per_m2": 4.21, "asymmetry": 0.0, "Vzz_axis": "along c", "isotope": "75As", "quadrupole_coupling_size_MHz": 31.7, "highest_NQR_line_MHz": 15.8}}}, "ground_state": {"method": "r²SCAN+rVV10", "program": "dft", "energy_above_hull_meV_per_atom": 0, "magnetic_order": "none"}, "notes_on_the_results": {"notes": ["By Löwdin's projections, As's p orbital along the axis of Vzz holds 1.42 electrons, and the two across it 1.51 each on average. These counts move charge from anions to cations, so they compare only between sites with like neighbours, and to about 0.03 electron. In our tests an imbalance of under 0.2 electron followed the gradient poorly."]}, "run_times": {"this_property": ["r²SCAN+rVV10 single point with electric field gradients (8 atoms, 196 k-points): 35 s on 4 vCPUs (Intel Xeon).", "r²SCAN+rVV10 single point (8 atoms, 196 k-points): 46 s on 4 vCPUs (Intel Xeon).", "Together these used 5.4 vCPU-minutes."]}}